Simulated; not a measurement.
{"layers_of": "NO", "formula": "NO", "series": "Only the coverage changes.", "face": "Mo(111)", "about": "Part of a network of reactions for the thermal atomic layer deposition of Mo on itself. The slab was cut from the crystal at rev-vdW-DF2's lattice (a = 3.149 Å), and is 9.7 Å thick, with its lowest 50% of atoms held. In rev-vdW-DF2 its surface energy is 8% above that of the lowest face that was tried, (110). In rev-vdW-DF2's tests of this slab with Cl, CO and an adatom, a finer k-mesh than the energies' moved an energy of adsorption by up to 0.03 eV (1.5%), a wider cell (where the site was the same) by 0.010 eV (0.6%), and more held layers by 0.06 eV (3.7%), where the percentages are of those energies' mean size.", "method": "Plane-wave PAW DFT in our DFT code. rev-vdW-DF2 made the structures and vibrations, from starts that learned potentials proposed, and r²SCAN+rVV10, optB88-vdW and RPBE are single points on those structures. optB88-vdW is close kin to rev-vdW-DF2, so their agreement shows little. RPBE has no dispersion, so it binds large fragments too weakly, to the slab and to each other. A star marks what is adsorbed. Energies are electronic, with no zero-point energy unless they say so. PET-MAD ran with D3 dispersion. The slab is Mo84, with its lowest 42 atoms held, in a cell of 1.20 nm² by 27.5 Å, with a dipole correction. Its k-mesh is 2×2 shifted for structures and 3×3 shifted for energies, which are extrapolated from a Gaussian smearing of 0.2 eV. Each energy had a search for lower electronic states. rev-vdW-DF2's also tested for a magnet, and the other methods have spin only where it found one. Each layer is the lowest that was found with every copy whole and touching the slab, and with no atom of the slab over about 1.8 Å from its site. It has to repeat with the cell, so an order that doesn't fit is missed. Copies may not come within bonding distance, of about 1.25 single bonds, except by metal, Si or B atoms, or as bare P. Nothing here tests a layer against breaking up, or against a compound of the film.", "known_errors": ["Against 9 binding energies of H, O and small molecules on Ru, Rh and Ir, derived from measurements, the mean absolute error was 0.33 eV (29% of the mean size) in rev-vdW-DF2, 0.49 (43%) in r²SCAN+rVV10, 0.33 (29%) in optB88-vdW and 0.29 (25%) in RPBE. In rev-vdW-DF2, all of them were too strong. RPBE's error is mostly that of NH₃ and two alkanes, which it binds too weakly or not at all. In rev-vdW-DF2, 7 differences between them of over 0.2 eV (0.61 on average) were 25% off, and 100% had the right sign. So rev-vdW-DF2 missed our pass mark (0.2 eV and 25%, with differences under 50% off and 85% right in sign). Trends between faces are barely tested. No measured case had a halogen, a precursor or a large ligand, or was on Mo or a compound.", "Against the 7 densest layers seen in vacuum on Ru and Rh, the mean absolute error was 0.10 of a layer (17% of the mean size) in rev-vdW-DF2, 0.14 (23%) in r²SCAN+rVV10, 0.10 (17%) in optB88-vdW and 0.08 (14%) in RPBE. Ours end where one more molecule binds by under 30 kT, partly at assumed temperatures, and Cl's and Br's were 56% and 31% too dense in rev-vdW-DF2, though slow sticking may limit the measured ones. Against 2 measured falls of binding with coverage on Ru, the mean absolute error was 0.18 eV (41% of the mean size) in rev-vdW-DF2, 0.15 (34%) in r²SCAN+rVV10, 0.18 (40%) in optB88-vdW and 0.07 (16%) in RPBE. So rev-vdW-DF2 met our pass mark (20% in the layers, and 0.2 eV and 50% in the falls). No measured case was of a large ligand, or on Mo or a compound.", "For 42 random fragments and faces, a search twice as long from another seed differed by 0.010 eV a copy on average over 216 counts (4% of their mean change with coverage), and 0.24 at worst, where no atom of the slab had moved by over 0.8 Å. Where one had, it was 0.037 eV a copy on average over 69 counts (11% of their mean change with coverage), and 0.23 at worst.", "In 54 random cases with no spin in the narrower cells, VASP's r²SCAN+rVV10 gave the changes in a copy's mean energy with coverage within 0.011 eV of this program's on average (2.4% of their mean size), and 0.05 eV at worst."], "search": "At each count the learned potential PET-MAD began 80 to 128 relaxations, of ordered and random arrangements and of changes to the lowest. Another learned potential also ranked the lowest, with short anneals. DFT relaxed up to 7 of each count, and a lower one may exist.", "reaction": "NO(g) → NO*", "how_to_read": "A further copy's energy is the mean for those added since the row before. Structures have z from the clean slab's highest atom. Only the last listed copy vibrates, with everything else still, and it needn't be a typical one.", "clean_face_in_rev-vdW-DF2": {"sides_Å": [[11.78, 0.0], [-5.89, 10.2]], "repeats_of_its_smallest_cell": 7, "work_function_eV": 4.27, "highest_atoms_Å": "Mo 2.52 6.31 -1.44; Mo 5.88 3.40 -1.44; Mo 9.25 0.48 -1.44; Mo -1.69 4.86 -1.44; Mo 1.68 1.94 -1.44; Mo -0.85 9.23 -1.44; Mo 6.72 7.77 -1.44; Mo -0.01 6.80 -0.72; Mo 3.36 3.88 -0.72; Mo 6.73 0.97 -0.72; Mo 7.57 5.34 -0.72; Mo -0.85 2.43 -0.72; Mo -3.37 9.71 -0.72; Mo 4.20 8.26 -0.72; Mo 1.67 8.74 0.00; Mo 5.04 5.83 0.00; Mo 8.41 2.91 0.00; Mo -2.53 7.28 0.00; Mo 0.83 4.37 0.00; Mo 4.20 1.45 0.00; Mo -0.01 0.00 0.00"}, "layers": [{"copies": 1, "per_nm²": 0.8, "each_further_copy_eV": {"rev-vdW-DF2": -3.55, "r²SCAN+rVV10": -3.62, "optB88-vdW": -3.49, "RPBE": -2.71, "range": "0.91 eV, 27% of their mean size (0.13 eV without RPBE)", "signs": "agree"}, "in_rev-vdW-DF2": {"copies_by_their_bonds": {"N to 4 Mo; O to 1 Mo": 1}, "bonds_to_the_slab_Å": {"N–Mo": "2.07 to 2.26", "O–Mo": "2.00"}, "mean_bader_charge_e": -1.4, "work_function_eV": 4.46, "largest_move_of_a_slab_atom_Å": 0.2, "the_last_copy's_wavenumbers_cm-1": "166 285 372 417 479 797", "structure_Å": "N -1.91 9.46 0.48; O -1.93 8.56 1.57"}}, {"copies": 4, "per_nm²": 3.3, "each_further_copy_eV": {"rev-vdW-DF2": -3.73, "r²SCAN+rVV10": -3.83, "optB88-vdW": -3.69, "RPBE": -2.87, "range": "0.96 eV, 27% of their mean size (0.14 eV without RPBE)", "signs": "agree"}, "mean_of_all_copies_eV": {"rev-vdW-DF2": -3.68, "r²SCAN+rVV10": -3.77, "optB88-vdW": -3.64, "RPBE": -2.83}, "in_rev-vdW-DF2": {"copies_by_their_bonds": {"N to 4 Mo; O to 1 Mo": 2, "N to 3 Mo; O to 1 Mo": 1, "N to 3 Mo; O to 2 Mo": 1}, "bonds_to_the_slab_Å": {"N–Mo": "1.95 to 2.59", "O–Mo": "1.97 to 2.14"}, "to_the_nearest_other_copy_Å": "3.54 to 3.56", "mean_bader_charge_e": -1.38, "work_function_eV": 4.88, "largest_move_of_a_slab_atom_Å": 0.34, "the_last_copy_is_bonded": "N to 3 Mo; O to 2 Mo", "the_last_copy's_wavenumbers_cm-1": "213 263 380 421 548 597", "structure_Å": "N 8.24 0.85 0.44; O 8.30 -0.02 1.58; N 0.39 2.50 0.92; O 0.64 1.38 1.62; N 9.08 5.04 0.44; O 9.09 4.16 1.57; N 1.82 6.87 0.49; O 0.76 6.08 1.16"}}, {"copies": 8, "per_nm²": 6.7, "each_further_copy_eV": {"rev-vdW-DF2": -3.3, "r²SCAN+rVV10": -3.43, "optB88-vdW": -3.26, "RPBE": -2.4, "range": "1.03 eV, 33% of their mean size (0.17 eV without RPBE)", "signs": "agree"}, "mean_of_all_copies_eV": {"rev-vdW-DF2": -3.49, "r²SCAN+rVV10": -3.6, "optB88-vdW": -3.45, "RPBE": -2.61}, "in_rev-vdW-DF2": {"copies_by_their_bonds": {"N to 4 Mo; O to 1 Mo": 3, "N to 3 Mo; O to 2 Mo": 2, "N to 3 Mo; O to 1 Mo": 1, "N to 2 Mo; O to 2 Mo": 1, "N to 4 Mo; O to 2 Mo": 1}, "bonds_to_the_slab_Å": {"N–Mo": "1.88 to 2.54", "O–Mo": "1.97 to 2.28"}, "to_the_nearest_other_copy_Å": "2.80 to 3.60", "mean_bader_charge_e": -1.34, "work_function_eV": 5.39, "largest_move_of_a_slab_atom_Å": 0.6, "the_last_copy_is_bonded": "N to 4 Mo; O to 2 Mo", "the_last_copy's_wavenumbers_cm-1": "200 254 347 494 653 838", "structure_Å": "N -2.22 9.88 0.89; O -1.91 8.81 1.67; N 4.94 3.76 0.44; O 4.99 2.86 1.53; N 5.71 7.93 0.49; O 5.78 7.05 1.62; N 8.30 0.76 0.46; O 8.37 -0.07 1.59; N 1.40 6.83 0.87; O 0.05 6.58 1.34; N 9.43 5.41 0.47; O 8.40 4.59 1.13; N 11.12 1.24 1.19; O 10.43 2.36 1.42; N 1.33 3.01 0.05; O 2.12 3.24 1.22"}}, {"copies": 9, "per_nm²": 7.5, "each_further_copy_eV": {"rev-vdW-DF2": -2.45, "r²SCAN+rVV10": -2.54, "optB88-vdW": -2.37, "RPBE": -1.47, "range": "1.07 eV, 48% of their mean size (0.17 eV without RPBE)", "signs": "agree"}, "mean_of_all_copies_eV": {"rev-vdW-DF2": -3.38, "r²SCAN+rVV10": -3.49, "optB88-vdW": -3.33, "RPBE": -2.49}, "in_rev-vdW-DF2": {"copies_by_their_bonds": {"N to 4 Mo; O to 1 Mo": 3, "N to 3 Mo; O to 2 Mo": 2, "N to 3 Mo; O to 1 Mo": 1, "N to 2 Mo; O to 1 Mo": 1, "N to 4 Mo; O to 2 Mo": 1, "N to 2 Mo; O to 2 Mo": 1}, "bonds_to_the_slab_Å": {"N–Mo": "1.87 to 2.64", "O–Mo": "1.99 to 2.25"}, "to_the_nearest_other_copy_Å": "2.56 to 2.94", "mean_bader_charge_e": -1.26, "work_function_eV": 5.56, "largest_move_of_a_slab_atom_Å": 0.6, "the_last_copy_is_bonded": "N to 4 Mo; O to 1 Mo", "the_last_copy's_wavenumbers_cm-1": "181 337 358 435 501 950", "structure_Å": "N -1.91 9.89 0.74; O -1.65 8.84 1.48; N 4.90 3.67 0.43; O 4.98 2.87 1.61; N 8.30 0.72 0.47; O 8.33 -0.09 1.61; N 1.31 6.85 0.92; O -0.05 6.55 1.31; N 4.80 7.51 1.03; O 5.21 8.48 1.83; N 9.34 5.34 0.49; O 8.34 4.52 1.16; N 1.31 2.99 0.09; O 2.09 3.29 1.25; N -0.74 1.22 1.15; O -1.42 2.32 1.45; N -4.37 8.41 0.51; O -4.05 7.69 1.62"}}, {"copies": 11, "per_nm²": 9.2, "each_further_copy_eV": {"rev-vdW-DF2": -2.23, "r²SCAN+rVV10": -2.1, "optB88-vdW": -2.21, "RPBE": -1.5, "range": "0.73 eV, 36% of their mean size (0.13 eV without RPBE)", "signs": "agree"}, "mean_of_all_copies_eV": {"rev-vdW-DF2": -3.17, "r²SCAN+rVV10": -3.23, "optB88-vdW": -3.12, "RPBE": -2.31}, "in_rev-vdW-DF2": {"copies_by_their_bonds": {"N to 4 Mo; O to 1 Mo": 3, "N to 3 Mo; O to 1 Mo": 3, "N to 3 Mo; O to 2 Mo": 2, "N to 4 Mo; O to 2 Mo": 1, "N to 2 Mo; O to 1 Mo": 1, "N to 1 Mo": 1}, "bonds_to_the_slab_Å": {"N–Mo": "1.84 to 2.62", "O–Mo": "1.97 to 2.41"}, "to_the_nearest_other_copy_Å": "2.60 to 2.84", "mean_bader_charge_e": -1.14, "work_function_eV": 6.0, "largest_move_of_a_slab_atom_Å": 0.67, "the_last_copy_is_bonded": "N to 3 Mo; O to 2 Mo", "the_last_copy's_wavenumbers_cm-1": "237 305 402 465 537 766", "structure_Å": "N 5.56 4.41 0.02; O 6.36 4.29 1.17; N 8.35 0.58 0.42; O 8.75 1.28 1.57; N -2.51 9.75 1.05; O -2.26 8.65 1.73; N 1.48 6.05 0.43; O 0.87 7.09 1.21; N 0.73 1.96 0.44; O 0.70 1.13 1.58; N 6.04 8.14 0.48; O 6.22 7.51 1.67; N -0.08 10.75 1.10; O 0.39 9.70 1.76; N 2.88 3.46 1.05; O 3.42 2.62 1.91; N 3.31 8.04 1.13; O 3.66 7.06 1.90; N 0.03 4.16 2.10; O -0.61 4.14 3.09; N -2.53 4.63 0.54; O -3.08 5.72 1.29"}}, {"copies": 14, "per_nm²": 11.6, "mean_of_all_copies_eV": {"rev-vdW-DF2": -2.96, "r²SCAN+rVV10": -3.02, "optB88-vdW": -2.93, "RPBE": -2.1}, "in_rev-vdW-DF2": {"copies_by_their_bonds": {"N to 3 Mo; O to 1 Mo": 4, "N to 4 Mo; O to 1 Mo": 3, "N to 3 Mo; O to 2 Mo": 3, "N to 1 Mo": 3, "N to 2 Mo; O to 1 Mo": 1}, "bonds_to_the_slab_Å": {"N–Mo": "1.80 to 2.58", "O–Mo": "1.97 to 2.28"}, "to_the_nearest_other_copy_Å": "2.45 to 2.82", "mean_bader_charge_e": -1.01, "work_function_eV": 6.13, "largest_move_of_a_slab_atom_Å": 0.9, "the_last_copy_is_bonded": "N to 1 Mo", "the_last_copy's_wavenumbers_cm-1": "78 94 434 461 472 1712", "structure_Å": "N 5.69 8.20 0.57; O 5.47 7.45 1.69; N -1.46 3.40 0.92; O -0.88 3.92 1.96; N 2.16 0.13 1.08; O 2.88 0.77 1.96; N 2.18 2.55 0.17; O 1.01 2.64 0.92; N -3.62 7.79 2.09; O -4.04 8.32 3.04; N 3.27 6.80 0.37; O 3.01 8.01 1.01; N 5.96 2.01 0.78; O 6.75 2.70 1.58; N 1.82 5.20 2.18; O 2.50 5.61 3.06; N 4.17 4.20 1.04; O 4.14 3.27 1.94; N -1.32 8.55 0.19; O -0.42 9.18 1.13; N -0.42 6.25 1.12; O -1.14 6.64 2.13; N 8.22 5.04 1.13; O 6.83 5.29 1.36; N 8.39 0.96 0.44; O 8.16 0.11 1.47; N -0.62 0.58 1.94; O -1.14 0.99 2.91"}}, {"copies": 18, "per_nm²": 15.0, "mean_of_all_copies_eV": {"rev-vdW-DF2": -2.69, "r²SCAN+rVV10": -2.72, "optB88-vdW": -2.69, "RPBE": -1.87}, "in_rev-vdW-DF2": {"copies_by_their_bonds": {"N to 1 Mo": 6, "N to 3 Mo; O to 1 Mo": 5, "N to 3 Mo; O to 2 Mo": 4, "N to 4 Mo; O to 2 Mo": 2, "N to 4 Mo; O to 3 Mo": 1}, "bonds_to_the_slab_Å": {"N–Mo": "1.79 to 2.49", "O–Mo": "1.96 to 2.39"}, "to_the_nearest_other_copy_Å": "2.39 to 2.70", "mean_bader_charge_e": -0.97, "work_function_eV": 6.06, "largest_move_of_a_slab_atom_Å": 1.62, "the_last_copy_is_bonded": "N to 3 Mo; O to 1 Mo", "the_last_copy's_wavenumbers_cm-1": "227 263 316 372 553 1219", "structure_Å": "N -1.82 9.75 0.35; O -2.67 8.97 1.21; N 0.87 6.73 1.12; O -0.09 7.72 1.44; N -0.05 5.31 3.15; O -0.30 5.54 4.28; N 4.84 0.53 2.77; O 4.82 -0.03 3.79; N -2.00 5.56 0.16; O -1.67 4.31 0.93; N -2.99 6.58 2.77; O -3.00 6.32 3.91; N 7.04 1.05 1.30; O 7.38 -0.11 1.96; N 6.40 8.57 0.16; O 6.63 7.65 1.27; N 3.14 5.48 0.32; O 2.45 4.64 1.20; N 3.04 9.94 0.01; O 4.09 10.08 1.01; N 7.22 5.17 1.12; O 7.51 4.20 2.01; N 2.03 1.21 0.18; O 2.94 2.00 0.86; N -5.32 10.28 2.44; O -4.98 10.09 3.54; N 9.21 2.07 2.50; O 9.73 1.62 3.45; N 4.90 5.72 2.68; O 4.71 5.65 3.82; N 5.03 3.86 0.53; O 5.07 3.09 1.68; N -0.02 2.38 1.17; O 0.48 2.92 2.23; N 3.73 7.63 1.18; O 3.12 8.01 2.23"}}, {"copies": 19, "per_nm²": 15.8, "mean_of_all_copies_eV": {"rev-vdW-DF2": -2.63, "r²SCAN+rVV10": -2.66, "optB88-vdW": -2.62, "RPBE": -1.77}, "in_rev-vdW-DF2": {"copies_by_their_bonds": {"N to 1 Mo": 6, "N to 3 Mo; O to 2 Mo": 5, "N to 4 Mo; O to 1 Mo": 3, "N to 4 Mo; O to 2 Mo": 1, "N to 4 Mo; O to 3 Mo": 1, "N to 3 Mo; O to 1 Mo": 1, "N to 2 Mo; O to 1 Mo": 1, "N to 2 Mo": 1}, "bonds_to_the_slab_Å": {"N–Mo": "1.80 to 2.62", "O–Mo": "1.93 to 2.36"}, "to_the_nearest_other_copy_Å": "2.29 to 2.86", "mean_bader_charge_e": -0.94, "work_function_eV": 6.03, "largest_move_of_a_slab_atom_Å": 1.7, "the_last_copy_is_bonded": "N to 3 Mo; O to 2 Mo", "the_last_copy's_wavenumbers_cm-1": "342 392 438 577 634 810", "structure_Å": "N 6.54 8.59 0.14; O 6.95 7.62 1.21; N -5.19 10.20 2.59; O -4.77 9.97 3.66; N 7.27 1.02 1.28; O 7.48 -0.18 1.90; N -2.86 6.45 2.65; O -2.89 5.93 3.71; N 5.16 3.76 0.56; O 5.22 3.11 1.78; N -1.96 5.43 0.06; O -1.47 4.26 0.79; N 1.47 6.62 0.55; O 1.80 7.39 1.61; N -0.46 2.26 1.29; O 0.28 3.03 2.10; N 7.39 4.76 0.97; O 7.77 3.94 1.90; N 0.47 5.46 2.69; O 0.27 5.92 3.74; N 4.41 7.72 1.40; O 4.23 8.12 2.51; N 9.43 -0.35 0.31; O 9.89 0.34 1.40; N 5.37 5.70 2.64; O 5.23 5.77 3.80; N 9.36 2.23 3.25; O 9.66 2.04 4.36; N 3.58 5.52 0.31; O 2.87 4.72 1.29; N -1.96 10.01 0.35; O -2.78 9.20 1.20; N -0.20 8.42 0.36; O -0.83 7.66 1.31; N 5.02 0.48 2.73; O 5.07 -0.14 3.72; N 1.91 1.34 0.31; O 2.92 2.08 0.96"}}, {"copies": 21, "per_nm²": 17.5, "mean_of_all_copies_eV": {"rev-vdW-DF2": -2.19, "r²SCAN+rVV10": -2.18, "optB88-vdW": -2.17, "RPBE": -1.34}, "in_rev-vdW-DF2": {"copies_by_their_bonds": {"N to 1 Mo": 7, "N to 3 Mo": 4, "N to 2 Mo": 3, "N to 4 Mo; O to 1 Mo": 3, "N to 3 Mo; O to 1 Mo": 2, "N to 4 Mo; O to 2 Mo": 1, "N to 4 Mo; O to 3 Mo": 1}, "bonds_to_the_slab_Å": {"N–Mo": "1.81 to 2.64", "O–Mo": "1.99 to 2.42"}, "to_the_nearest_other_copy_Å": "1.92 to 2.56", "mean_bader_charge_e": -0.72, "work_function_eV": 6.06, "largest_move_of_a_slab_atom_Å": 1.0, "the_last_copy_is_bonded": "N to 4 Mo; O to 1 Mo", "the_last_copy's_wavenumbers_cm-1": "292 394 478 508 639 972", "structure_Å": "N 7.12 1.01 1.24; O 7.00 0.97 2.44; N 4.43 7.77 1.43; O 3.91 8.00 2.53; N 7.96 5.39 1.24; O 7.75 5.63 2.42; N -0.59 2.04 1.36; O -1.02 2.25 2.46; N -2.68 9.37 1.48; O -3.28 9.37 2.55; N 0.51 6.27 1.20; O 0.70 6.62 2.34; N 3.58 3.16 1.54; O 3.60 3.51 2.68; N 2.08 8.58 2.39; O 1.76 8.99 3.41; N 5.41 5.83 2.73; O 5.40 5.94 3.88; N 8.39 3.10 2.42; O 8.37 3.17 3.58; N 0.18 -0.19 2.76; O 0.21 -0.16 3.93; N -1.95 7.04 2.43; O -1.69 6.89 3.56; N 1.07 3.87 2.42; O 1.13 3.65 3.57; N 4.56 0.97 2.60; O 4.58 0.79 3.75; N -0.72 8.41 0.36; O -0.08 8.96 1.43; N 2.50 5.23 0.34; O 3.15 5.71 1.43; N 5.35 2.72 0.09; O 5.98 3.60 1.09; N 9.24 -0.47 0.30; O 9.73 0.10 1.41; N 6.34 7.13 0.05; O 7.09 8.15 0.82; N -1.87 3.93 0.31; O -1.23 4.54 1.32; N 1.46 0.92 0.50; O 2.10 1.43 1.58"}}], "denser_layers": "The search stopped once further copies bound over 3.5 eV more weakly than a lone one on PET-MAD. Beyond 19 in the cell further copies are unbound against NO(g) in every method, so those rows are forced packings. A real layer may saturate well before that, or take up more by rebuilding the face further.", "lower_structures": ["In rev-vdW-DF2, with 8 in the cell, a start in which a copy broke up ended 5.11 eV a cell lower, so that layer is at best metastable.", "In rev-vdW-DF2, with 14 in the cell, a start in which a copy broke up ended 1.71 eV a cell lower, so that layer is at best metastable.", "In rev-vdW-DF2, with 18 in the cell, a start in which a copy broke up ended 6.44 eV a cell lower, so that layer is at best metastable.", "In rev-vdW-DF2, with 21 in the cell, a start in which a copy broke up ended 19.40 eV a cell lower, so that layer is at best metastable."], "whether_the_methods_agree_on_further_copies": {"margin_eV": 0.05, "on_each_member's_sign": {"agree": 5, "disagree": 0}, "on_each_pair's_order": {"agree": 9, "disagree": 0, "too_close_to_tell": 1}}, "doubts": ["Some of these results are doubtful; see the notes after them."], "notes_on_the_results": {"doubts": ["The layer of 7 has no energy. In DFT a copy broke up.", "With 14, 18, 19, 21 in the cell, atoms of the slab move by up to 1.7 Å, which the listed structures don't show. So those energies include a lifting of atoms or a rebuilding of the face, which wasn't searched for itself. They can lie several eV a cell above the lowest, so no further copy's energy is listed between such a row and the next."]}, "run_times": ["a search for a fragment's layers with the learned potential PET-MAD (126 atoms): 7,634 s on 16 vCPUs (AMD EPYC).", "anneals by molecular dynamics, and relaxations with a learned potential, and not DFT, 10 runs (86 to 126 atoms): 90 to 113 s each on one shared H100.", "relaxations with a learned potential, and not DFT, 10 runs (86 to 126 atoms): 1 to 3 s each on one shared H100.", "rev-vdW-DF2 relaxation of a slab in our DFT code, 49 runs (84 to 126 atoms): 62 to 1,287 s each on 16 vCPUs (AMD EPYC, Intel Xeon).", "rev-vdW-DF2 single point on a slab in our DFT code, with a search for lower electronic states, 11 runs (84 to 126 atoms): 73 to 2,839 s each on 16 vCPUs (AMD EPYC, Intel Xeon).", "r²SCAN+rVV10 single point on a slab in our DFT code, with a search for lower electronic states, 10 runs (84 to 126 atoms): 220 to 1,205 s each on 16 vCPUs (AMD EPYC, Intel Xeon).", "optB88-vdW single point on a slab in our DFT code, with a search for lower electronic states, 10 runs (84 to 126 atoms): 70 to 381 s each on 16 vCPUs (AMD EPYC, Intel Xeon).", "RPBE single point on a slab in our DFT code, with a search for lower electronic states, 10 runs (84 to 126 atoms): 75 to 350 s each on 16 vCPUs (AMD EPYC, Intel Xeon).", "rev-vdW-DF2 force constants of an adsorbate by finite differences in our DFT code, 9 runs (86 to 126 atoms): 241 to 617 s each on 16 vCPUs (AMD EPYC, Intel Xeon)."]}